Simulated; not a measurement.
{"material": "amorphous Hf₀.₈Zn₀.₂O₁.₈ on GaN", "family": "amorphous insulators on GaN and silicon carbide", "design": {"channel": "GaN", "host": "Hf", "guest": "Zn", "share": 0.2, "nitrogen": 0}, "what": "one cell of amorphous Hf₀.₈Zn₀.₂O₁.₈", "formula": "Hf28Zn7O63", "method": "Quenched from the melt with the learned potential PET-MAD, which also gave the vibrations, and relaxed with its cell in r²SCAN (our DFT code). The gap with vibrations is from one snapshot, so its difference from the gap at rest is noisy. A gap is at Γ. It passes over one filled level for every 20 anions, and up to as many empty ones that are spread over fewer than ten atoms. The optical permittivity is from r²SCAN in VASP.", "check_against_measurements": {"summary": "Barriers for holes were compared with 18 photoemission values from three groups, mostly of simple oxides on GaN. A change of insulator within one group's values was 0.63 eV off, against 1.03 eV for predicting no change, but among the metal oxides alone it was hardly better than predicting no change. Barriers for electrons failed the same check (1.6 eV off, no better than no change), and oxynitrides, the interface's own dipole and the other properties are unchecked.", "properties": {"barrier for holes": {"bar": "missed, with an error in a change of 0.63 eV, where 0.5 was allowed and predicting no change gives 1.03", "least_change_taken_as_resolved": "0.65 eV"}}, "failed": {"barrier for electrons": "an error in a change of 1.63 eV, against a bar of 0.50 and 1.60 for predicting no change"}}, "known_limit": "Against 12 measured cases on GaN and SiC, ten of this method's conduction edges were within about 0.8 eV, as often high as low. MgO's was about 3 eV too low, and that of an oxide of Al and Ti 1.5 eV too high. So a change in the barrier for electrons between insulators was no better than predicting none.", "caveats": ["By our own rule, a cell is partly crystallised if its cations' strongest Bragg peak is over half a perfect crystal's. Glassy ones have 0.15 to 0.4 of it, and some lie between.", "The hybrid's gaps of these glasses can miss those of real films by about 2 eV either way. Silica's is 9.9 eV against a measured 8.9 (Afanas'ev and Stesmans, 2000), and MgO's barriers on GaN are 2.3 eV for holes and 0.1 for electrons, against a measured 1.2 and 2.8 (Supardan and colleagues, 2019)."], "quench_ps": 14.1, "partly_crystallised": false, "density_g_cm3": 8.285, "optical_permittivity_zz": 3.958, "gap_ev": {"r2scan": 4.185, "hse06": 5.324, "dielectric_dependent_pbe0": 6.095, "dielectric_dependent_pbe0_with_vibrations": 5.827}, "cations": {"Hf": {"anions_around": 6.179, "median_bond_angstrom": 2.091}, "Zn": {"anions_around": 4.286, "median_bond_angstrom": 1.977}}, "largest_force_left_ev_angstrom": 0.034, "structure_from_learned_potential": {"lattice_angstrom": [[10.893, 0.0, 0.0], [0.0, 10.893, 0.0], [0.0, 0.0, 10.893]], "sites_fractional": [["Hf", 0.1467, 0.7395, 0.6996], ["Hf", 0.5892, 0.8499, 0.9628], ["Hf", 0.7702, 0.3146, 0.7639], ["Zn", 0.2819, 0.1941, 0.9121], ["Hf", 0.4944, 0.7049, 0.1815], ["O", 0.6442, 0.0207, 0.9871], ["O", 0.3002, 0.9894, 0.1125], ["Hf", 0.5478, 0.1817, 0.9816], ["O", 0.0392, 0.6213, 0.5981], ["O", 0.1861, 0.0425, 0.9062], ["O", 0.1402, 0.6586, 0.3332], ["O", 0.0519, 0.8699, 0.6118], ["O", 0.3673, 0.0405, 0.3872], ["Hf", 0.6585, 0.1414, 0.5498], ["O", 0.1767, 0.7107, 0.0645], ["O", 0.7164, 0.2053, 0.1018], ["O", 0.8959, 0.2587, 0.2722], ["O", 0.9896, 0.9353, 0.9557], ["Zn", 0.3625, 0.1284, 0.5644], ["O", 0.508, 0.8679, 0.7985], ["Zn", 0.8927, 0.7922, 0.9333], ["O", 0.7404, 0.4601, 0.0666], ["Hf", 0.6079, 0.5194, 0.9284], ["O", 0.1679, 0.1871, 0.2777], ["Hf", 0.5088, 0.3779, 0.4196], ["O", 0.5119, 0.1317, 0.1642], ["Hf", 0.0986, 0.0563, 0.5923], ["Hf", 0.6811, 0.6379, 0.4663], ["O", 0.604, 0.3394, 0.8986], ["O", 0.2975, 0.7023, 0.5809], ["O", 0.9866, 0.1093, 0.7175], ["O", 0.5274, 0.0014, 0.5878], ["O", 0.5771, 0.8787, 0.1623], ["O", 0.2427, 0.8048, 0.8501], ["O", 0.425, 0.5474, 0.2796], ["Hf", 0.9925, 0.5968, 0.4261], ["Hf", 0.7699, 0.5971, 0.1809], ["O", 0.6597, 0.2656, 0.3975], ["O", 0.5584, 0.7727, 0.5386], ["O", 0.0226, 0.4056, 0.4418], ["Hf", 0.0873, 0.4427, 0.8611], ["O", 0.3668, 0.2662, 0.0544], ["O", 0.3796, 0.3062, 0.3008], ["O", 0.696, 0.483, 0.3359], ["Hf", 0.0781, 0.5697, 0.1359], ["Hf", 0.3419, 0.4214, 0.1477], ["Hf", 0.8759, 0.597, 0.7024], ["Hf", 0.6544, 0.8694, 0.6777], ["O", 0.0786, 0.9297, 0.194], ["O", 0.1363, 0.2734, 0.8608], ["Hf", 0.3397, 0.1205, 0.2244], ["O", 0.8457, 0.9894, 0.2216], ["O", 0.9266, 0.5242, 0.2572], ["O", 0.8302, 0.5291, 0.5176], ["O", 0.9445, 0.4282, 0.7462], ["O", 0.8025, 0.28, 0.5778], ["Hf", 0.8251, 0.3598, 0.411], ["Hf", 0.4961, 0.9172, 0.4235], ["O", 0.9098, 0.7039, 0.104], ["O", 0.2223, 0.4912, 0.0111], ["O", 0.9853, 0.6879, 0.8176], ["O", 0.7352, 0.8169, 0.8488], ["O", 0.6652, 0.1715, 0.7313], ["O", 0.8866, 0.7506, 0.3894], ["Hf", 0.8643, 0.3037, 0.0857], ["Zn", 0.9318, 0.8327, 0.23], ["Hf", 0.3039, 0.6316, 0.4083], ["O", 0.9996, 0.1715, 0.0784], ["O", 0.7651, 0.7252, 0.619], ["O", 0.4297, 0.1133, 0.8636], ["O", 0.4531, 0.5378, 0.0503], ["O", 0.6487, 0.6763, 0.0444], ["O", 0.4712, 0.5995, 0.8206], ["O", 0.6523, 0.7001, 0.2918], ["O", 0.3051, 0.4578, 0.4719], ["O", 0.2674, 0.0031, 0.6481], ["O", 0.5424, 0.5315, 0.5284], ["Hf", 0.1854, 0.3322, 0.4026], ["Hf", 0.673, 0.0374, 0.189], ["Hf", 0.0137, 0.1118, 0.8961], ["Zn", 0.449, 0.6314, 0.651], ["O", 0.7676, 0.9821, 0.5862], ["O", 0.8673, 0.2484, 0.9022], ["O", 0.9881, 0.4563, 0.0199], ["O", 0.4877, 0.2507, 0.5471], ["O", 0.1799, 0.446, 0.2345], ["O", 0.7259, 0.5088, 0.7829], ["Hf", 0.315, 0.6414, 0.9303], ["Hf", 0.0043, 0.0919, 0.2536], ["O", 0.6348, 0.0186, 0.3725], ["Hf", 0.1669, 0.8991, 0.0304], ["O", 0.4007, 0.7765, 0.3296], ["Zn", 0.9005, 0.8952, 0.5048], ["Zn", 0.3541, 0.9623, 0.7947], ["O", 0.1945, 0.2101, 0.5359], ["O", 0.9975, 0.0416, 0.4347], ["O", 0.4204, 0.7715, 0.0229], ["O", 0.2059, 0.5702, 0.7893]]}, "structure_after_r2scan": {"lattice_angstrom": [[10.902, 0.034, 0.084], [0.034, 10.931, 0.046], [0.084, 0.046, 10.872]], "sites_fractional": [["Hf", 0.1468, 0.7385, 0.7002], ["Hf", 0.5885, 0.8487, 0.9619], ["Hf", 0.7728, 0.3161, 0.7643], ["Zn", 0.2834, 0.1941, 0.9113], ["Hf", 0.4938, 0.7067, 0.1837], ["O", 0.6429, 0.0192, 0.9846], ["O", 0.2982, 0.9891, 0.1163], ["Hf", 0.5486, 0.1803, 0.9788], ["O", 0.041, 0.6222, 0.5959], ["O", 0.1896, 0.0417, 0.9075], ["O", 0.1437, 0.6568, 0.3351], ["O", 0.0506, 0.8688, 0.6129], ["O", 0.3633, 0.0429, 0.3894], ["Hf", 0.6561, 0.1446, 0.5543], ["O", 0.1779, 0.7088, 0.0655], ["O", 0.7163, 0.2019, 0.0987], ["O", 0.8932, 0.2584, 0.272], ["O", 0.993, 0.9342, 0.9554], ["Zn", 0.3575, 0.1315, 0.5696], ["O", 0.5082, 0.8673, 0.7986], ["Zn", 0.8945, 0.7934, 0.9318], ["O", 0.7417, 0.4586, 0.0668], ["Hf", 0.6088, 0.5188, 0.9293], ["O", 0.1659, 0.1887, 0.2766], ["Hf", 0.5033, 0.3785, 0.423], ["O", 0.5111, 0.131, 0.1627], ["Hf", 0.098, 0.0533, 0.5909], ["Hf", 0.6828, 0.6396, 0.4648], ["O", 0.6058, 0.3404, 0.9004], ["O", 0.2987, 0.703, 0.5817], ["O", 0.9884, 0.1071, 0.7187], ["O", 0.5271, 0.0035, 0.5923], ["O", 0.5774, 0.8765, 0.1588], ["O", 0.2427, 0.8031, 0.8491], ["O", 0.4228, 0.548, 0.2783], ["Hf", 0.993, 0.5979, 0.4244], ["Hf", 0.7705, 0.5964, 0.179], ["O", 0.6574, 0.2697, 0.4024], ["O", 0.5596, 0.7736, 0.5421], ["O", 0.0213, 0.4058, 0.4406], ["Hf", 0.0893, 0.4418, 0.8595], ["O", 0.3647, 0.2651, 0.0549], ["O", 0.3799, 0.3064, 0.3005], ["O", 0.7016, 0.4859, 0.3347], ["Hf", 0.0781, 0.567, 0.1335], ["Hf", 0.3417, 0.4203, 0.1464], ["Hf", 0.8777, 0.5971, 0.7012], ["Hf", 0.6571, 0.8703, 0.6779], ["O", 0.0761, 0.9288, 0.1939], ["O", 0.1376, 0.2729, 0.8595], ["Hf", 0.3383, 0.1209, 0.2245], ["O", 0.8439, 0.9924, 0.2231], ["O", 0.9287, 0.527, 0.2566], ["O", 0.8304, 0.5296, 0.5183], ["O", 0.9471, 0.429, 0.7461], ["O", 0.8038, 0.2801, 0.5787], ["Hf", 0.8257, 0.3614, 0.4121], ["Hf", 0.49, 0.9205, 0.4309], ["O", 0.91, 0.7047, 0.1024], ["O", 0.223, 0.4902, 0.0091], ["O", 0.9857, 0.6861, 0.8166], ["O", 0.7368, 0.8172, 0.8481], ["O", 0.6645, 0.1752, 0.7345], ["O", 0.8853, 0.7506, 0.3899], ["Hf", 0.8622, 0.3012, 0.0847], ["Zn", 0.9276, 0.8338, 0.2279], ["Hf", 0.305, 0.6305, 0.4108], ["O", 0.0002, 0.171, 0.0778], ["O", 0.7672, 0.7265, 0.6177], ["O", 0.4312, 0.1129, 0.8621], ["O", 0.4531, 0.5351, 0.0479], ["O", 0.6482, 0.6743, 0.0442], ["O", 0.4746, 0.6022, 0.82], ["O", 0.6526, 0.7002, 0.2904], ["O", 0.3038, 0.4553, 0.4719], ["O", 0.2667, 0.9988, 0.6462], ["O", 0.5406, 0.5341, 0.5244], ["Hf", 0.1837, 0.3321, 0.4018], ["Hf", 0.67, 0.0347, 0.1871], ["Hf", 0.0163, 0.111, 0.8968], ["Zn", 0.4539, 0.64, 0.6507], ["O", 0.7663, 0.9853, 0.5842], ["O", 0.8691, 0.2475, 0.9009], ["O", 0.9891, 0.4544, 0.0189], ["O", 0.4823, 0.2517, 0.551], ["O", 0.179, 0.4447, 0.2337], ["O", 0.7276, 0.5092, 0.7821], ["Hf", 0.3164, 0.64, 0.9291], ["Hf", 0.0036, 0.092, 0.2533], ["O", 0.6274, 0.0168, 0.3706], ["Hf", 0.1688, 0.8975, 0.0322], ["O", 0.4037, 0.7766, 0.3353], ["Zn", 0.9011, 0.8943, 0.5047], ["Zn", 0.3539, 0.9629, 0.7944], ["O", 0.1914, 0.2095, 0.5356], ["O", 0.9988, 0.0402, 0.4342], ["O", 0.4192, 0.77, 0.0238], ["O", 0.2075, 0.5701, 0.7886]]}, "run_times": ["r²SCAN and HSE06 on the channel's crystal in our DFT code (4 atoms): 11 s on 16 vCPUs (Intel Xeon).", "melt, quench and vibrations of the glass with PET-MAD, 6 runs (98 atoms): 1,571 to 3,430 s each on 4 vCPUs (AMD EPYC).", "r²SCAN relaxation of the glass in our DFT code, 6 runs (98 atoms): 182 to 268 s each on 16 vCPUs (AMD EPYC, Intel Xeon).", "levels of the glass in our DFT code, once with HSE06 and twice with dielectric-dependent PBE0, 6 runs (98 atoms): 404 to 908 s each on 16 vCPUs (AMD EPYC, Intel Xeon).", "melt and quench of the insulator on the channel with PET-MAD, 10 runs (289 atoms): 1,062 to 3,374 s each on 16 vCPUs (AMD EPYC, Intel Xeon).", "r²SCAN relaxation of the stack in our DFT code, 10 runs (379 atoms): 439 to 1,462 s each on 16 vCPUs (AMD EPYC, Intel Xeon)."]}